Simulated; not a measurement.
{"step": "Hf(CH3O)(MeCp)2(CH3)* + H* → Hf(CH3O)(MeCp)2* + CH4*", "abbreviations": {"MeCp": "methylcyclopentadienyl, C6H7"}, "face": "HfN(100)", "about": "Part of a network of reactions for the thermal atomic layer deposition of HfN on itself. The slab was cut from the crystal at rev-vdW-DF2's lattice (a = 4.529 Å), and is 6.9 Å thick, with its lowest 50% of atoms held and Hf and N outermost. In rev-vdW-DF2 it had the lowest surface energy of 6 endings with the film's own formula, of 6 low-index faces that aren't polar, each in its smallest cell. In rev-vdW-DF2's tests of this slab with Cl, CO and an adatom, a finer k-mesh than the energies' moved an energy of adsorption by up to 0.02 eV (1.1%), a wider cell (where the site was the same) by 0.01 eV (0.6%), and more held layers by 0.07 eV (3.0%), where the percentages are of those energies' mean size. Its low work function can bring the program's warning of density in the vacuum, but 7.5 Å more vacuum moved the energies of NH₃, NH₂ and Br by at most 0.001 eV (0.1% of their binding). Vibrations are taken on a rigid slab, so by the reduced mass the stretch of a bond to one of its N, other than H's, can be a quarter or more too low.", "method": "Plane-wave PAW DFT in our DFT code. rev-vdW-DF2 made the structures and vibrations, from starts that learned potentials proposed, and r²SCAN+rVV10, optB88-vdW and RPBE are single points on those structures. optB88-vdW is close kin to rev-vdW-DF2, so their agreement shows little, and RPBE has no dispersion, so it binds large fragments too weakly. A star marks what is adsorbed. Each fragment is alone in its cell on a clean face, where a film that grows is crowded and rough. Energies are electronic, with no zero-point energy unless they say so. The slab is Hf60N60, with its lowest 60 atoms held, in a cell of 1.54 nm² by 27.5 Å, with a dipole correction. Its k-mesh is 2×2 shifted for structures and 3×3 shifted for energies, which are extrapolated from a Gaussian smearing of 0.2 eV. Each energy had a search for lower electronic states. rev-vdW-DF2's also tested for a magnet, and the other methods have spin only where it found one. Wavenumbers are with the slab held still, so by the reduced mass the stretch of a bond to one of its atoms is too low, by up to about half where that atom is much the lighter. Reactants and products are each at their lowest found, and apart, from runs that aren't among those timed here. For a metal complex that any cycle doses, a whole silane, H2, O2, O3 and N2O, that is only among the forms in which it lands from the gas. Atoms count as bonded within 1.22 times the sum of their covalent radii plus 0.1 Å, and hollows of different stacking aren't told apart.", "search": "The learned potential PET-MAD began 18 scans and 40 guesses with the bonds half made, and refined the lowest, which it also tried at 24 other places. Another learned potential climbed from 32 copies of the lowest tops. A second search began from a low pose of Hf(CH3O)(MeCp)2(CH3)* that DFT had relaxed. DFT tried 7 of the lowest paths, and a lower one may exist. Moves between sites and conformers are taken to be faster than the step. One calculator jumped between all these structures, which is the likely cause of any warning on its trajectory's energy.", "known_errors": ["Against 15 barriers of small molecules on Ru, Rh, Ir and NiAl, derived from measurements (three are those of functionals that match molecular beams, one of them RPBE), the mean absolute error was 0.41 eV (46% of the mean size) in rev-vdW-DF2, 0.50 (55%) in r²SCAN+rVV10, 0.35 (39%) in optB88-vdW and 0.16 (18%) in RPBE. On average rev-vdW-DF2 put the 7 from the gas 0.56 eV (77%) too low, the 5 splittings on the surface 0.29 eV (31%) too low and the 3 recombinations 0.28 eV (22%) too high. In rev-vdW-DF2, 29 differences between them of over 0.2 eV (0.87 on average) were 58% off, and 86% had the right sign. So rev-vdW-DF2 missed our pass mark (0.2 eV and 25%, with differences under 50% off and 85% right in sign). RPBE met it. Trends between faces are barely tested. No measured case had a halogen, a precursor or a large ligand, or was on Mo or a silicide.", "In all 26 whole reactions that were checked against tabulated enthalpies (of metal halides, carbonyls and RuO₄), all four methods put the way from the gaseous precursor to the film too far uphill, by a mean 1.6 to 1.9 eV a molecule (47% to 57% of the mean size). Their spread doesn't show this error, and how it's shared among the steps is unknown.", "A random 162 steps were searched again on PET-MAD alone, about three times as hard and from another seed. In rev-vdW-DF2 its top was over 0.1 eV lower (about 14% of a typical barrier) in 24, and that much higher in 11. Only 10 of the lower ones were converged saddles that lead to the products, and those were at most 0.5 eV lower.", "As a test of the program alone, VASP made r²SCAN+rVV10 single points on the same structures for 1099 steps of smaller fragments without spin. Its barriers differed from our DFT code's by a mean 0.004 eV (0.6% of their mean size), and by at most 0.03."], "outcome": "The top is a saddle that was converged on DFT's forces, with a negative curvature along its mode. DFT relaxations from its two sides gave the structures before and after it. Those could stop at 0.05 eV/Å, so either may be a shelf and no true minimum.", "reaction_energy_eV": {"r²SCAN+rVV10": 0.22, "optB88-vdW": 0.16, "RPBE": 0.01, "signs": "too near zero to tell"}, "in_rev-vdW-DF2": {"apart": {"Hf(CH3O)(MeCp)2(CH3)*": "Hf to 4 Hf and 1 N; C to 1 Hf (×3); H to 1 Hf; O to 1 Hf", "H*": "H to 1 Hf", "Hf(CH3O)(MeCp)2*": "Hf to 4 Hf and 1 N; C to 1 Hf (×2); H to 1 Hf (×2); O to 1 Hf", "CH4*": "no bond to the slab"}, "along_the_path": {"before": {"eV_against_the_top_on_the_structures_mesh": -0.72, "parting_Hf1–C2_Å": 2.49, "forming_C2–H37_Å": 2.49, "bonded": "Hf to 4 Hf and 1 N; C to 1 Hf (×3); H to 1 Hf; O to 1 Hf; H to 1 N"}, "top": {"eV_against_the_top_on_the_structures_mesh": 0.0, "parting_Hf1–C2_Å": 3.75, "forming_C2–H37_Å": 1.51, "bonded": "Hf to 4 Hf and 1 N; C to 1 Hf (×3); H to 1 Hf (×2); O to 1 Hf; H to 1 Hf and 1 N"}, "after": {"eV_against_the_top_on_the_structures_mesh": -2.01, "parting_Hf1–C2_Å": 5.52, "forming_C2–H37_Å": 1.1, "bonded": "Hf to 4 Hf and 1 N; C to 1 Hf (×2); H to 1 Hf (×2); O to 1 Hf"}}, "at_the_top": {"bonds_to_the_slab_Å": {"Hf1–N(s)": [2.38], "Hf1–Hf(s)": [3.31, 3.39, 3.49, 3.5], "C2–Hf(s)": [2.62], "C11–Hf(s)": [2.71], "H12–Hf(s)": [2.32], "C26–Hf(s)": [2.65], "H27–Hf(s)": [2.24], "O36–Hf(s)": [2.11], "H37–N(s)": [1.19], "H37–Hf(s)": [2.1]}, "own_bonds_Å": {"Hf1–C10": 2.71, "C6–C10": 1.5, "Hf1–C11": 2.7, "C10–C11": 1.43, "Hf1–C13": 2.62, "C11–C13": 1.42, "Hf1–C15": 2.48, "C13–C15": 1.41, "Hf1–C17": 2.54, "C10–C17": 1.41, "C15–C17": 1.44, "Hf1–C23": 2.64, "C19–C23": 1.5, "Hf1–C24": 2.56, "C23–C24": 1.41, "Hf1–C26": 2.47, "C24–C26": 1.43, "Hf1–C28": 2.49, "C26–C28": 1.44, "Hf1–C30": 2.54, "C23–C30": 1.43, "C28–C30": 1.42, "Hf1–O36": 2.16, "C32–O36": 1.41}, "bader_charge_e": -0.48, "bader_charges_e": {"Hf1": 1.83, "C2": -0.45, "C6": 0.03, "C10": -0.11, "C11": -0.3, "C13": -0.11, "C15": -0.18, "C17": -0.17, "C19": 0.04, "C23": -0.09, "C24": -0.12, "C26": -0.34, "C28": -0.2, "C30": -0.16, "C32": 0.53, "O36": -1.23}, "work_function_eV": {"clean": 2.87, "with_it": 2.42}, "d_band_centre_of_the_bonded_atoms_when_clean_eV": 1.44, "largest_move_of_a_slab_atom_Å": 0.29, "wavenumbers_cm-1": "751i 53 55 61 84 92 99 104 119 137 142 161 174 179 190 191 203 212 220 240 247 256 257 265 297 321 325 337 340 345 377 463 495 575 576 588 592 631 634 719 743 757 790 807 827 840 847 857 875 909 932 942 961 969 1000 1004 1006 1013 1016 1027 1040 1054 1064 1069 1124 1135 1142 1211 1212 1221 1230 1330 1342 1347 1359 1367 1370 1377 1390 1396 1401 1416 1418 1429 1430 1435 1443 1451 1473 1493 1547 2840 2861 2895 2896 2911 2928 2938 2948 2957 2972 2987 3018 3018 3047 3125 3129 3131 3139 3160 3169"}}, "notes": ["Whatever has over nine atoms other than H is in a wider cell than the rest. Each energy is taken against its own cell's clean slab."], "run_times": ["a search for a fragment's poses with the learned potential PET-MAD (156 atoms): 1,834 s on 16 vCPUs (AMD EPYC).", "a search for a step's saddles with the learned potential PET-MAD, 2 runs (157 atoms): 2,430 to 5,233 s each on 16 vCPUs (Intel Xeon).", "rev-vdW-DF2 search for a saddle and its ends in our DFT code, with the learned potential PET-MAD choosing the steps, 3 runs (157 atoms): 4,635 to 30,769 s each on 16 vCPUs (AMD EPYC, Intel Xeon).", "rev-vdW-DF2 relaxation of a slab in our DFT code (120 atoms): 125 s on 16 vCPUs (AMD EPYC).", "a run of our DFT code that needed more memory, 8 runs (120 to 157 atoms): 345 to 3,630 s each on 16 vCPUs (AMD EPYC, Intel Xeon).", "rev-vdW-DF2 single point on a slab in our DFT code, with a search for lower electronic states, 2 runs (120 to 157 atoms): 835 to 1,102 s each on 32 vCPUs (Intel Xeon).", "r²SCAN+rVV10 single point on a slab in our DFT code, with a search for lower electronic states, 2 runs (120 to 157 atoms): 956 to 994 s each on 16 vCPUs (Intel Xeon).", "optB88-vdW single point on a slab in our DFT code, with a search for lower electronic states, 2 runs (120 to 157 atoms): 323 to 755 s each on 16 vCPUs (Intel Xeon).", "RPBE single point on a slab in our DFT code, with a search for lower electronic states, 2 runs (120 to 157 atoms): 226 to 342 s each on 16 vCPUs (Intel Xeon).", "rev-vdW-DF2 single point on a slab in our DFT code, with a search for lower electronic states (120 atoms): 122 s on 16 vCPUs (AMD EPYC).", "searches for saddles and their ends with a learned potential, and not DFT (157 atoms): 15 s on one shared H100.", "rev-vdW-DF2 force constants of an adsorbate by finite differences in our DFT code, 7 runs (157 atoms): 1,713 to 2,531 s each on 32 vCPUs (Intel Xeon)."]}